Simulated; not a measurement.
{"formula": "AgPd3Te6", "space_group": "R3", "property": "orbital make-up of the electronic states", "method": {"name": "r²SCAN+rVV10, with Löwdin's projections of the states", "program": "our DFT code", "known_error": "In our tests on 61 crystals, our DFT code and VASP agreed within 0.05 eV on a centre and 1 point on a share nine times in ten, but another choice of orbitals often changes a share by 10 to 60% of itself, and typically moves a centre by 0.1 eV, or by 0.3 for an early metal's d and 0.7 for a metal's p."}, "notes": ["Our DFT code projects the states on free atoms' orbitals, made orthogonal by Löwdin's method, and our own script averages over energy, so counts and shares are approximate.", "A shell's centre is the mean energy of the middle 80% of its filled states, over all its element's atoms, and its marks are the means around their 10% and 90% points. Its count includes its share of the bonds, so a formally empty shell has one too.", "Energies are from the Fermi level, and states are counted down to −12 eV, or −17 for Te 5s and Te 5p. A shell may have gaps between its marks, so its centre is a mean and needn't be a level. Weight in a distant band can pull a mark far out, and the centre too.", "Densities of states are of both spins, and are converged to about 5%, except beside narrow peaks and in dips. Those at the Fermi level are averaged over about 0.1 eV, so beside a steep edge they take in its tail.", "The rest of the states lies in shells that aren't named, such as most elements' outer s, or in no orbital, as between the atoms. Most metals' empty p shells aren't projected on, so their neighbours' counts and shares take in part of that weight.", "These states are calculated without spin–orbit coupling, which would split Te 5p."], "structure": {"cell": {"a": 7.124, "c": 17.14}, "sites": [["Ag", "3a", 0, 0, 0], ["Pd", "3a", 0, 0, 0.207], ["Pd", "3a", 0, 0, 0.5225], ["Pd", "3a", 0, 0, 0.7197], ["Te", "9b", 0.0119, 0.657, 0.782], ["Te", "9b", 0.0452, 0.351, 0.2835]], "relaxed_in": "r²SCAN+rVV10", "starting_structure": "a calculated one from the Alexandria database"}, "values": {"filled_shells": {"Ag 4d": {"electrons_per_atom": 9.8, "centre_eV": -4.77, "lower_mark_eV": -5.7, "upper_mark_eV": -3.3}, "Pd 4d": {"electrons_per_atom": 9.2, "centre_eV": -3.72, "lower_mark_eV": -5.4, "upper_mark_eV": -2.0}, "Te 5s": {"electrons_per_atom": 1.9, "centre_eV": -11.63, "lower_mark_eV": -12.6, "upper_mark_eV": -6.7}, "Te 5p": {"electrons_per_atom": 4.2, "centre_eV": -3.29, "lower_mark_eV": -5.8, "upper_mark_eV": -0.7}}, "states_at_the_fermi_level_per_eV_per_atom": 0.49, "mean_states_per_eV_per_atom_in_ranges_from_the_fermi_level": {"−1.5 to 0 eV": 0.54, "−0.3 to 0 eV": 0.41, "0 to 0.3 eV": 0.51, "0 to 1.5 eV": 0.58}, "shares_at_the_fermi_level_percent": {"Te 5p": 73, "Pd 4d": 17, "Te 5s": 3, "Ag 4d": 2, "the rest": 4}, "states_at_the_fermi_level_per_eV_per_atom_of_its_element": {"Ag 4d": 0.11, "Pd 4d": 0.28, "Te 5s": 0.027, "Te 5p": 0.59}}, "ground_state": {"method": "r²SCAN+rVV10", "program": "our DFT code", "energy_above_hull_meV_per_atom": 105, "magnetic_order": "none"}, "notes_on_the_results": {"notes": ["Within 1.5 eV of the Fermi level the density of states, per eV and atom and averaged over about 0.1 eV, is highest (0.76) at +1.35 eV. Within 1.5 eV of the Fermi level it is lowest (0.38) at −0.20 eV."]}, "run_times": {"this_property": ["Our DFT code, r²SCAN+rVV10 single point with density of states (10 atoms, 6×6×6 k-mesh, 12×12×12 k-mesh for the density of states): 86 s on 16 vCPUs (Intel Xeon)."]}}